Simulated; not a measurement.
{"formula": "BiB3O6", "space_group": "Pca2_1", "property": "refractive index and optical absorption", "method": {"name": "r²SCAN with spin–orbit coupling, by independent particles, with the shift that would give HSE06's gap without the coupling, and without excitons, local fields or phonons", "program": "dft", "known_error": "In our tests it missed 15 measured gaps of compounds of Tl, Pb or Bi by 0.4 eV on average, mostly too low, and eight refractive indices were 4% too high."}, "notes": ["Each transition is smeared by 0.1 eV, which limits how well an onset is placed.", "The remaining notes are on the crystal's structure and ground state.", "With spin–orbit coupling a gap in r²SCAN is usually too narrow, so it needn't be nearer the real one than the gap without."], "values": {"refractive_index_at_long_wavelengths": 2.04, "electronic_permittivity": 4.18, "refractive_index_at_589_nm": 2.09, "refractive_index_at_589_nm_by_polarisation": {"along a": 2.08, "along b": 2.08, "along c": 2.12}, "birefringence_at_long_wavelengths": 0.033, "birefringence_at_589_nm": 0.04, "abbe_number": 28, "onset_of_direct_absorption_at_1_per_μm_eV": 4.43, "onset_above_band_gap_eV": 0.11, "onset_of_direct_absorption_at_10_per_μm_eV": 4.58, "direct_absorption_at_589_nm_per_μm": 0, "efficiency_of_an_ideal_solar_cell_0.5_μm_thick_by_direct_absorption_percent": 0.0}, "measured": ["Measured on BiB3O6 (monoclinic, C2): electronic permittivity 2.9 (single crystal, along b, 300 K, polarized IR reflectivity).", "Measured on BiB3O6 (C2): refractive index 1.7585 (single crystal, least principal value).", "Measured on BiB3O6 (C2): refractive index 1.757 (single crystal, at 1064 nm, least principal value, 298 K).", "Measured on BiB3O6 (C2): refractive index 1.919 (single crystal, greatest principal value).", "Measured on Bi(BO2)3 (C2): refractive index 1.9518 (at 589 nm, greatest principal value).", "Measured on Bi(BO2)3 (C2): refractive index 1.7806 (at 589 nm, least principal value).", "Measured on Bi(BO2)3 (C2): refractive index 1.8111 (at 589 nm, middle principal value).", "Measured on BiB3O6 (C2): refractive index 1.784 (single crystal, at 1064 nm, middle principal value, 298 K)."], "structure": {"cell": {"a": 18.464, "b": 4.461, "c": 4.288}, "sites": [["Bi", "4a", 0.1622, 0.1548, 0], ["B", "4a", 0.0016, 0.8245, 0.0808], ["B", "4a", 0.0723, 0.6717, 0.5529], ["B", "4a", 0.2128, 0.634, 0.5298], ["O", "4a", 0.0181, 0.8722, 0.7263], ["O", "4a", 0.0602, 0.3617, 0.628], ["O", "4a", 0.0679, 0.7365, 0.2231], ["O", "4a", 0.1458, 0.7572, 0.6621], ["O", "4a", 0.2116, 0.3093, 0.5374], ["O", "4a", 0.2244, 0.7466, 0.2114]], "relaxed_in": "r²SCAN", "starting_structure": "a calculated one from the Materials Project"}, "ground_state": {"method": "r²SCAN", "program": "dft", "energy_above_hull_meV_per_atom": 0, "magnetic_order": "none"}, "notes_on_the_results": {"notes": ["Every transition is moved up by 0.83 eV, which without the coupling would make the least direct gap 5.46 eV, as in HSE06. The coupling narrows r²SCAN's least direct gap by 1.12 eV, to 3.51 eV, which the shift makes 4.34 eV. It narrows r²SCAN's band gap by 1.05 eV, and the same change turns the 5.37 eV in HSE06 into 4.32 eV.", "Some polarisation reaches 1 per μm at 4.41 eV, and at 4.49 eV all of them do, a spread of 0.08 eV. By axis, it is first reached at 4.41 eV along a, 4.49 eV along b and 4.42 eV along c.", "Up to 11 eV, the mean ε₂, smoothed, has peaks of 3.1 at 6.0 eV and 4.2 at 8.0 eV.", "Without the coupling, by the same functional and shift, absorption would reach 1 per μm at 5.51 eV, which is 0.14 eV above its band gap of 5.37 eV; the index at 589 nm would be 2.04; the Abbe number would be 38.7; a film's efficiency would be 0.0%.", "The remaining notes are on the crystal's structure and ground state.", "Without spin–orbit coupling, a wide gap in r²SCAN of an oxide of Bi is typically within about 10% of the measured edge of absorption."]}, "run_times": {"this_property": ["r²SCAN single point (40 atoms, 30 k-points): 19 s on 4 vCPUs (AMD EPYC).", "HSE06 single point with band energies (40 atoms, 18 k-points, bands at 5 k-points): 59 s on 16 vCPUs (AMD EPYC).", "r²SCAN+SOC single point with band energies (40 atoms, 30 k-points, with a search for the band edges over many further k-points): 1.9 min on 16 vCPUs (AMD EPYC).", "r²SCAN+SOC single point with independent-particle optics (40 atoms, 50 k-points, 1,350-point k-mesh for the optics, 182 empty bands): 74 min on 32 vCPUs (AMD EPYC).", "r²SCAN single point with independent-particle optics (40 atoms, 50 k-points, 1,350-point k-mesh for the optics, 91 empty bands): 9.2 min on 16 vCPUs (AMD EPYC).", "r²SCAN single point with independent-particle optics (40 atoms, 50 k-points, 91 empty bands): 13 min on 4 vCPUs (AMD EPYC).", "Together these used 44 vCPU-hours."]}}